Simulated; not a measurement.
{"formula": "In4AsP3", "space_group": "P-43m", "property": "a dopant's or impurity's charge states, levels and formation energy", "of": {"defect": "interstitial Ru"}, "series": ["Guests between the atoms in In4AsP3 (P-43m)", "Ru between the atoms in different crystals"], "results": {"r²SCAN+rVV10": {"method": {"name": "r²SCAN+rVV10 supercell at one k-point, searched from several starting structures in PBEsol, corrected for its size, and set against HSE06's band edges, with the energies of the states that are stable or nearly so from a larger supercell of 96 atoms at four k-points", "program": "VASP 6.6.1 for the supercells and the alignment of the band edges, and our DFT code for the host's permittivities, gap in HSE06 and competing phases, with our own scripts for the search, the relaxations and the size correction", "known_error": "As it's run here, against 10 measured levels of interstitials (all in Si or Ge), this method was 0.08 eV off on average, or 7% of the gap (18% at worst), where guessing mid-gap is 27% off. Any that it didn't find in the gap (2) count as at its edge. That passed our mark. As it's run here, against 33 measured levels of 4d and 5d metals on a site (21 in Si or Ge), this method was 0.18 eV off on average, or 14% of the gap (35% at worst), and mostly too high, where guessing mid-gap is 26% off. Any that it didn't find in the gap (5) count as at its edge. That passed our mark. The tests of the method as it's run here weren't blind: the calculation, and our rules for which values count, were refined after results on those cases had been seen, though nothing was fitted to them. Formation energies were checked only for 8 interstitial 3d metals in Si, and were 0.43 eV (16%) from measured ones on average, and mostly too low.", "formation_energies": "They are VASP's, all lowered by 0.05 eV, which is our DFT code's difference from it on single points at a charge of +1, each with its own elements. That is because VASP's PAW files here are lighter."}, "values": {"host_band_gap_in_HSE06_eV": 1.15, "stable_charges": [2, 1, 0], "transition_levels": [{"charges": "+2/+1", "above_valence_band_eV": 0.3, "below_conduction_band_eV": 0.85}, {"charges": "+1/0", "above_valence_band_eV": 0.68, "below_conduction_band_eV": 0.46}], "formation_energy_with_fermi_level_at_valence_band_top_eV": {"+4": 3.52, "+3": 2.9, "+2": 2.8, "+1": 3.1, "0": 3.78, "-1": 5.23, "-2": 6.83}, "formation_energy_with_fermi_level_in_mid_gap_eV": 3.67, "growth_for_these_energies": {"favours_the_defect": "most", "chemical_potentials_from_elements_at_0_K_eV": {"Ru": -0.78}, "in_equilibrium_with": ["solid RuIn₃ from the Materials Project", "solid InP from the Materials Project", "solid RuP₂ from the Materials Project"]}, "unpaired_electrons": {"+2": 0, "+1": 3, "0": 2}, "capture_of_a_carrier": {"check_of_the_relaxation_energy": {"method": "r²SCAN+rVV10 in VASP, on its own structures, corrected for each cell's size", "in_the_first_supercell_at_one_k_point_eV": 0.25, "in_96_atoms_with_four_k_points_eV": 0.21}, "charge_before": 0, "captures": "hole", "zero_phonon_line_eV": 0.68, "relaxation_energy_eV": 0.25, "mean_phonon_energy_meV": 16, "huang_rhys_factor": 15.7, "classical_barrier_to_nonradiative_capture_eV": 0.19, "emission_peak_if_radiative_eV": 0.43, "emission_width_at_300_K_eV": 0.27}}, "bader_charges": {"method": "Bader's partition of r²SCAN+rVV10's density in our DFT code, on VASP's structures and spins, in units of e. They are usually much smaller than formal charges.", "by_the_cell's_charge": {"+2": {"guest": 0.21, "nearest_neighbours": [{"element": "In", "count": 4, "mean_charge": 0.98, "in_the_perfect_crystal": 0.93}, {"element": "As", "count": 2, "mean_charge": -0.81, "in_the_perfect_crystal": -0.85}, {"element": "P", "count": 4, "mean_charge": -0.92, "in_the_perfect_crystal": -0.96}]}, "+1": {"guest": 0.07, "nearest_neighbours": [{"element": "In", "count": 2, "mean_charge": 0.92, "in_the_perfect_crystal": 0.93}, {"element": "P", "count": 3, "mean_charge": -0.91, "in_the_perfect_crystal": -0.96}]}, "0": {"guest": -0.11, "nearest_neighbours": [{"element": "In", "count": 3, "mean_charge": 0.91, "in_the_perfect_crystal": 0.93}, {"element": "P", "count": 3, "mean_charge": -0.93, "in_the_perfect_crystal": -0.96}]}}}, "second_code": {"method": "Our DFT code repeated the stable states in r²SCAN+rVV10 as single points on VASP's structures and spins, with its own PAW files and its own energies of the elements. It then searched each for a lower electronic state, with the spin free and the atoms held. The structures, the band edges, any change in a larger supercell and any hydrogen-like estimate are taken from the first calculation, so those aren't checked.", "levels_above_valence_band": {"(+2/+1)": {"VASP_eV": 0.3, "dft_eV": 0.28, "difference_as_percent_of_the_gap": -2.2}, "(+1/0)": {"VASP_eV": 0.68, "dft_eV": 0.67, "difference_as_percent_of_the_gap": -1.1}}, "formation_energy_from_the_elements_in_mid_gap": {"VASP_eV": 2.95, "dft_eV": 2.9, "difference_as_percent": -1.8}, "search_by_charge": {"+2": "It found no state more than 0.05 eV lower.", "+1": "It found no state more than 0.05 eV lower.", "0": "It found no state more than 0.05 eV lower."}}}, "HSE06": {"method": {"name": "HSE06 supercell at one k-point, with the atoms relaxed from where r²SCAN+rVV10 left them after a search in PBEsol, and also from where the other hybrid did, and corrected for its size, with r²SCAN+rVV10's changes of energy in a larger supercell of 96 atoms at four k-points", "program": "Our DFT code, after the semilocal runs in VASP 6.6.1, with our own scripts for the search, the relaxations and the size correction", "known_error": "As it's run here, against 9 measured levels of interstitials (all in Si or Ge), this method was 0.13 eV off on average, or 12% of the gap (28% at worst), where guessing mid-gap is 26% off. Any that it didn't find in the gap (2) count as at its edge. That missed our pass mark, since it lacked over a fifth of the levels. It gave no value for 1 more. As it's run here, against 33 measured levels of 4d and 5d metals on a site (21 in Si or Ge), this method was 0.12 eV off on average, or 10% of the gap (32% at worst), and mostly too high, where guessing mid-gap is 26% off. Any that it didn't find in the gap (6) count as at its edge. That passed our mark. The tests of the method as it's run here weren't blind: the calculation, and our rules for which values count, were refined after results on those cases had been seen, though nothing was fitted to them."}, "values": {"host_band_gap_eV": 1.15, "stable_charges": [2, 1, 0], "transition_levels": [{"charges": "+2/+1", "above_valence_band_eV": 0.23, "below_conduction_band_eV": 0.91}, {"charges": "+1/0", "above_valence_band_eV": 0.75, "below_conduction_band_eV": 0.39}], "capture_of_a_carrier": {"check_of_the_relaxation_energy": {"method": "r²SCAN+rVV10 in VASP, on its own structures, corrected for each cell's size", "in_the_first_supercell_at_one_k_point_eV": 0.25, "in_96_atoms_with_four_k_points_eV": 0.21}, "charge_before": 0, "captures": "hole", "zero_phonon_line_eV": 0.75, "relaxation_energy_eV": 0.28, "mean_phonon_energy_meV": 15, "huang_rhys_factor": 18.4, "classical_barrier_to_nonradiative_capture_eV": 0.2, "emission_peak_if_radiative_eV": 0.47, "emission_width_at_300_K_eV": 0.29}}}, "DD-RSH-CAM": {"method": {"name": "DD-RSH-CAM supercell at one k-point, with the atoms relaxed from where r²SCAN+rVV10 left them after a search in PBEsol, and corrected for its size, with r²SCAN+rVV10's changes of energy in a larger supercell of 96 atoms at four k-points", "program": "Our DFT code, after the semilocal runs in VASP 6.6.1, with our own scripts for the search, the relaxations and the size correction", "known_error": "As it's run here, against 9 measured levels of interstitials (all in Si or Ge), this method was 0.23 eV off on average, or 20% of the gap (54% at worst), and mostly too high, where guessing mid-gap is 26% off. Any that it didn't find in the gap (2) count as at its edge. That missed our pass mark, since it lacked over a fifth of the levels. It gave no value for 1 more. As it's run here, against 31 measured levels of 4d and 5d metals on a site (21 in Si or Ge), this method was 0.17 eV off on average, or 13% of the gap (32% at worst), and mostly too high, where guessing mid-gap is 25% off. Any that it didn't find in the gap (6) count as at its edge. That passed our mark. It gave no value for 2 more. The tests of the method as it's run here weren't blind: the calculation, and our rules for which values count, were refined after results on those cases had been seen, though nothing was fitted to them."}, "values": {"host_band_gap_eV": 1.18, "stable_charges": [2, 1, 0], "transition_levels": [{"charges": "+2/+1", "above_valence_band_eV": 0.22, "below_conduction_band_eV": 0.95}, {"charges": "+1/0", "above_valence_band_eV": 0.94, "below_conduction_band_eV": 0.23}], "capture_of_a_carrier": {"check_of_the_relaxation_energy": {"method": "r²SCAN+rVV10 in VASP, on its own structures, corrected for each cell's size", "in_the_first_supercell_at_one_k_point_eV": 0.25, "in_96_atoms_with_four_k_points_eV": 0.21}, "charge_before": 0, "captures": "hole", "zero_phonon_line_eV": 0.94, "relaxation_energy_eV": 0.3, "mean_phonon_energy_meV": 16, "huang_rhys_factor": 19.0, "classical_barrier_to_nonradiative_capture_eV": 0.34, "emission_peak_if_radiative_eV": 0.64, "emission_width_at_300_K_eV": 0.3}}}}, "agreement": "The functionals r²SCAN+rVV10, HSE06 and DD-RSH-CAM agree that this defect can turn positive (a donor level), and that it is stable at a charge of +2, +1 and 0. A level counts here however deep it is, and needn't dope the crystal. Of the levels that can be compared, (+1/0) differs most: r²SCAN+rVV10, HSE06 and DD-RSH-CAM put it 59%, 65% and 80% of the way up their gaps, and differ by 21% of the gap. These results aren't independent: the hybrids start from r²SCAN+rVV10's structures and spins, or from each other's, and try no other charge, and r²SCAN+rVV10 takes HSE06's band edges. At a charge of +2 the two hybrids ended in different structures. Each tried the other's only where its notes say so, and no value of r²SCAN+rVV10's comes from either. At a charge of +2 their spins differ, with a net moment of 0 μB in r²SCAN+rVV10, 0 μB in HSE06 and 4 μB in DD-RSH-CAM.", "formation_energy_from_the_elements_in_mid_gap": {"about": "The guest comes from its element at 0 K, and any atom that it replaces returns to its own, so no compound limits their chemical potentials. The Fermi level is in the middle of HSE06's gap, and each method has its own lowest charge there. The elements have r²SCAN's structures and magnetic orders in each method, but for weak moments and moves worth under 0.05 eV, and any change that r²SCAN found in a larger supercell is added in each. Unless it's noted otherwise, the r²SCAN and rev-vdW-DF2 values are VASP's, shifted by our DFT code's difference from it on single points in r²SCAN. The HSE06 value comes from the same code and supercells as its levels, with no dispersion forces. The rev-vdW-DF2 value comes from single points in VASP on r²SCAN's structures and spins, at each charge within 0.5 eV of the lowest in r²SCAN. HSE06's and rev-vdW-DF2's formation energies haven't been checked against measurements. The charge in mid-gap is +1 in r²SCAN+rVV10, +1 in HSE06, +2 in rev-vdW-DF2. HSE06's value rests on elemental Ru, and a hybrid is poorly suited to a metal with partly filled d bands.", "r²SCAN+rVV10": {"program": "VASP, shifted towards our DFT code", "charge": 1, "energy_eV": 2.9}, "HSE06": {"program": "our DFT code", "charge": 1, "energy_eV": 2.44, "by_charge_with_fermi_level_at_valence_band_top_eV": {"+2": 1.64, "+1": 1.87, "0": 2.62}}, "rev-vdW-DF2": {"program": "VASP, shifted towards our DFT code", "charge": 2, "energy_eV": 3.15}, "agreement": {"on_the_sign": "they agree", "spread_eV": 0.71, "spread_as_percent_of_the_mean_size": 25}}, "explaining_quantities": {"about": "These are for the first supercell, and the charges that came out stable, except those whose energy is only an estimate. Each functional relaxes from the last one's structure, and stops once it's predicted to gain under 8 meV more (16 in r²SCAN, after its first step), so distances may be a few hundredths of an Å off its own minimum, or still the last one's. One k-point can split bonds that should be equal, by as much as 6% for a soft centre in a narrow gap, and so a splitting of that size doesn't show a real distortion. A guest's move off its site may be false too. Orbitals are Kohn–Sham ones at the supercell's one k-point, which misses the band edges, and count from that functional's own valence-band top with no correction for the cell's charge, so they aren't transition levels. The nearest atoms needn't all be bonded.", "host_band_edges_on_r²SCAN+rVV10's_structure_with_the_mean_potentials_aligned": {"r²SCAN+rVV10": {"valence_band_top_eV": 0.0, "conduction_band_bottom_eV": 0.81}, "HSE06": {"valence_band_top_eV": -0.21, "conduction_band_bottom_eV": 0.93}}, "host_static_permittivity_in_r²SCAN_principal_values": [13.2, 13.2, 13.2], "r²SCAN+rVV10": {"moments_and_shares": "within VASP's atomic spheres", "by_charge": {"+2": {"nearest_atoms_Å": {"P": [2.73, 2.76, 2.78, 2.81], "In": [2.84, 2.84, 2.87, 2.87], "As": [2.85, 2.86]}, "largest_move_of_a_host_atom_Å": 0.3, "the_cell's_moment_μB": 0, "highest_filled_orbital": {"eV": -0.37, "percent_on_the_guest": 55}, "lowest_empty_orbital": {"eV": 0.79, "percent_on_the_guest": 59}}, "+1": {"nearest_atoms_Å": {"P": [2.34, 2.45, 2.53], "In": [2.73, 2.83]}, "largest_move_of_a_host_atom_Å": 0.19, "the_cell's_moment_μB": 3, "moment_on_the_guest_μB": 1.86, "highest_filled_orbital": {"eV": 0.16, "percent_on_the_guest": 58}, "lowest_empty_orbital": {"eV": 0.82, "percent_on_the_guest": 62}}, "0": {"nearest_atoms_Å": {"P": [2.4, 2.4, 2.41], "In": [2.7, 2.7, 2.71]}, "largest_move_of_a_host_atom_Å": 0.16, "the_cell's_moment_μB": 2, "moment_on_the_guest_μB": 1.34, "highest_filled_orbital": {"eV": 0.36, "percent_on_the_guest": 62}, "lowest_empty_orbital": {"eV": 1.22, "percent_on_the_guest": 68}}}}, "HSE06": {"moments_and_shares": "Hirshfeld's and Voronoi's, in our DFT code", "by_charge": {"+2": {"nearest_atoms_Å": {"P": [2.74, 2.77, 2.79, 2.82], "In": [2.83, 2.83, 2.86, 2.86], "As": [2.85, 2.86]}, "largest_move_of_a_host_atom_Å": 0.29, "the_cell's_moment_μB": 0, "highest_filled_orbital": {"eV": -0.57, "percent_on_the_guest": 19}, "lowest_empty_orbital": {"eV": 1.29, "percent_on_the_guest": 43}}, "+1": {"nearest_atoms_Å": {"P": [2.34, 2.46, 2.55], "In": [2.72, 2.84]}, "largest_move_of_a_host_atom_Å": 0.18, "the_cell's_moment_μB": 3, "moment_on_the_guest_μB": 1.93, "highest_filled_orbital": {"eV": 0.03, "percent_on_the_guest": 35}, "lowest_empty_orbital": {"eV": 1.42, "percent_on_the_guest": 39}}, "0": {"nearest_atoms_Å": {"P": [2.42, 2.42, 2.43], "In": [2.7, 2.7, 2.71]}, "largest_move_of_a_host_atom_Å": 0.15, "the_cell's_moment_μB": 2, "moment_on_the_guest_μB": 1.38, "highest_filled_orbital": {"eV": 0.27, "percent_on_the_guest": 41}, "lowest_empty_orbital": {"eV": 1.9, "percent_on_the_guest": 42}}}}, "DD-RSH-CAM": {"moments_and_shares": "Hirshfeld's and Voronoi's, in our DFT code", "by_charge": {"+2": {"nearest_atoms_Å": {"P": [2.44, 2.44, 2.49], "As": [2.93], "In": [2.95, 2.95, 2.96]}, "largest_move_of_a_host_atom_Å": 0.2, "the_cell's_moment_μB": 4, "moment_on_the_guest_μB": 2.59, "highest_filled_orbital": {"eV": -0.34, "percent_on_the_guest": 25}, "lowest_empty_orbital": {"eV": 1.12, "percent_on_the_guest": 38}}, "+1": {"nearest_atoms_Å": {"P": [2.36, 2.49, 2.62], "In": [2.72, 2.89]}, "largest_move_of_a_host_atom_Å": 0.18, "the_cell's_moment_μB": 3, "moment_on_the_guest_μB": 2.17, "highest_filled_orbital": {"eV": 0.01, "percent_on_the_guest": 30}, "lowest_empty_orbital": {"eV": 1.72, "percent_on_the_guest": 38}}, "0": {"nearest_atoms_Å": {"P": [2.45, 2.46, 2.46], "In": [2.71, 2.71, 2.72]}, "largest_move_of_a_host_atom_Å": 0.13, "the_cell's_moment_μB": 2, "moment_on_the_guest_μB": 1.6, "highest_filled_orbital": {"eV": 0.29, "percent_on_the_guest": 38}, "lowest_empty_orbital": {"eV": 2.21, "percent_on_the_guest": 34}}}}}, "structure": {"host": {"relaxed_in": "r²SCAN+rVV10", "relaxed_by": "our DFT code", "cell": {"a": 5.934}, "sites": [["In", "4e", 0.2539, 0.2539, 0.2539], ["As", "1a", 0, 0, 0], ["P", "3c", 0, 0.5, 0.5]], "starting_structure": "an ordered model of a disordered alloy, made by putting other elements into a structure from the Materials Project or the Crystallography Open Database and relaxing it with the learned potential PET-OMat"}, "defect_in_r²SCAN+rVV10": {"supercell_vectors_Å": [[-5.934, -5.934, 5.934], [-5.934, 5.934, 5.934], [-5.934, 0.0, -11.868]], "the_16_nearest_atoms_from_the_guest_by_charge_Å": {"+2": [["P", 0.0, -2.73, 0.0], ["P", -0.05, 0.03, -2.76], ["P", 0.05, 0.02, 2.78], ["P", 0.0, 2.81, 0.01], ["In", -1.61, 1.66, 1.65], ["In", 1.61, 1.67, -1.64], ["As", 2.85, 0.03, 0.01], ["As", -2.86, 0.02, 0.0], ["In", -1.67, -1.64, -1.65], ["In", 1.67, -1.65, 1.66], ["In", 1.42, -1.42, -4.34], ["In", -1.43, -1.41, 4.36], ["In", 1.41, -4.36, -1.44], ["In", -1.42, -4.36, 1.45], ["In", -1.47, 4.38, -1.48], ["In", 1.46, 4.38, 1.5]], "+1": [["P", -1.09, -1.65, 1.25], ["P", -1.04, 1.33, -1.77], ["P", 1.87, 1.26, 1.13], ["In", -2.72, -0.04, -0.21], ["In", 0.35, -0.06, 2.81], ["In", 0.36, 2.91, -0.22], ["As", 1.93, -1.57, -1.74], ["In", 0.42, -3.13, -0.26], ["In", 0.4, -0.12, -3.32], ["In", 3.53, -0.11, -0.26], ["P", -4.13, 1.4, 1.27], ["P", -1.1, 1.4, 4.24], ["In", -2.53, 2.82, 2.67], ["P", -1.09, 4.36, 1.24], ["As", -4.08, -1.62, -1.74], ["As", 1.9, -1.61, 4.2]], "0": [["P", -1.01, -1.94, 1.0], ["P", -1.0, 1.0, -1.94], ["P", 1.95, 1.0, 0.99], ["In", 0.33, -0.31, 2.66], ["In", 0.34, 2.66, -0.33], ["In", -2.67, -0.33, -0.34], ["As", 1.92, -1.91, -1.93], ["In", 0.42, -3.47, -0.43], ["In", 0.43, -0.42, -3.48], ["In", 3.49, -0.42, -0.44], ["In", -2.51, 2.51, 2.5], ["P", -1.11, 4.12, 1.11], ["P", -4.12, 1.1, 1.1], ["P", -1.11, 1.12, 4.13], ["As", 1.88, -1.89, 4.04], ["As", 1.89, 4.05, -1.9]]}}}, "notes": {"on all the methods": ["Charges from +4 to −4 were calculated, in a supercell of 48 atoms whose images lie 10.3 Å apart. There, at one mean-value k-point, away from Γ, VASP relaxed 130 defect structures with PBEsol, and then, with r²SCAN+rVV10, the best at each charge that the defect held. A relaxation stops, often at its first step in the second functional, once it is predicted to gain under 4 meV more in the first or 8 meV in the second (16 after its first step), and that gain is counted. One that runs out of steps may have up to 50 meV left. The size correction (after Kumagai and Oba) uses a static permittivity of 13.2. Of the structures in PBEsol, 60 began from random places, at charges of +3, +2, +1, 0 and −1. Where PBEsol left other forms near the best there, the lowest few were relaxed in r²SCAN+rVV10 too. Last, 20 in PBEsol began from the best structure of a nearby charge. That stage found no clearly lower state that is counted. Since the first supercell's size can decide between close structures, one more of them, at a charge of +2, was relaxed in r²SCAN+rVV10 in a larger one too. No clearly lower state came of that. Afterwards the best structure was relaxed again in r²SCAN+rVV10 with another net moment: 4 μB at +4, 3 μB at +3, 5 μB at +3 and 4 μB at +2. Such starting structures were picked by the spins that a hybrid or a second code had found in a first pass, by close d orbitals, or by the next charge's new spin. That gave a lower state, in the first supercell by 0.24 eV at +3 (from 1 to 5 μB).", "Only its likeliest places and some random ones were calculated, so a lower one may have been missed.", "A guest that takes a host atom's site, and leaves that atom between the others, can count as this defect too, but the search often misses such forms. The values aren't compared with those of the two as separate defects, which may cost less.", "Only the nearest neighbours are listed, so longer bonds may be left out.", "Every value leaves out spin–orbit coupling, which in r²SCAN+rVV10 narrows the host's gap by 0.05 eV (6%).", "The host was relaxed with its symmetry kept. On a coarser k-mesh that both codes took, VASP's gap with the supercell's PAW files differs from our DFT code's in HSE06 by −0.004 eV (−0.3%), and in DD-RSH-CAM by −0.033 eV (−2.8%).", "DD-RSH-CAM's share of exact exchange comes from the electronic permittivity in r²SCAN, and wasn't made self-consistent. Fitted to the screening in the random-phase approximation on r²SCAN's bands, its inverse range is 1.20 Å⁻¹.", "The search can still miss a lower structure. In 91 settled defects of a random sample, twelve further random starting structures at each charge that they held lowered the least energy at some Fermi level by over 0.1 eV in 11, in r²SCAN's first supercell. The median of those falls was 0.4 eV (17% of the gap), and the largest 1.9 eV. Counting unstable charges too, 27 of 424 states fell by over 0.1 eV. This record's values include no such further random structures.", "To scale any error here, 0.1 eV is 8.7% of this crystal's gap in HSE06. The tests and other runs of ours that the methods' notes cite mostly used earlier builds of the programs."], "on r²SCAN+rVV10": ["Aligned by the mean electrostatic potential, HSE06's valence-band top lies 0.21 eV below r²SCAN+rVV10's, and its conduction-band bottom 0.12 eV above r²SCAN+rVV10's, whose gap is 0.81 eV with the supercell's settings. Unless it is said below, a deep level stays put while those edges move, so its depth changes by that edge's shift.", "With r²SCAN+rVV10, VASP also relaxed the states that are stable or nearly so in a larger supercell, of 96 atoms whose images lie 14.5 Å apart, and corrected them likewise. That changed their energies by −0.22 eV at +3, −0.06 eV at +2, −0.03 eV at +1, −0.07 eV at 0 and −0.02 eV at −1. In that cell they and the perfect crystal were last relaxed with four k-points in place of one, which by itself changed their energies by up to 0.03 eV. The results include those changes, while the structures and the relaxation that follows a capture are the first cell's. Any other charge takes the change of the nearest one that was repeated. Counting from the valence-band top, the first cell alone gave (+2/+1) at 0.27 eV; (+1/0) at 0.72 eV.", "No negative state was found to be stable in the gap (though the crossing (0/−1) lies only 0.30 eV inside the conduction band).", "At a charge of +2, it has 4 P at 2.73 to 2.81 Å, 4 In at 2.84 to 2.87 Å and 2 As at 2.86 Å. At a charge of +1, with three unpaired electrons and 78% of the atoms' spin on one Ru, it has 3 P at 2.34 to 2.53 Å and 2 In at 2.73 to 2.83 Å. At a charge of 0, with two unpaired electrons and 82% of the atoms' spin on one Ru, it has 3 P at 2.40 Å and 3 In at 2.71 Å.", "At a charge of −2 it or the atoms near it can rearrange, but the best such structure that was found misses being stable by 0.76 eV where it comes nearest: it has 3 P at 2.33 to 2.52 Å and 4 In at 2.59 to 2.79 Å, and one In atom has moved 1.1 Å towards it.", "These energies put the crystal 4 meV per atom above its competing phases of other formulas, which is within the functional's error, so it is taken as level with them, which narrows the chemical potentials' range or fixes them. From its element at 0 K, whatever else that would form, it costs 0.78 eV less.", "At a charge of 0 the defect can capture a hole from the valence-band top, which frees 0.68 eV. The atoms then move, by 4.2 amu^½ Å in mass-weighted distance, and give 0.25 eV to phonons, so the emission peaks at 0.43 eV. Of that relaxation, 0.04 eV is the correction for the cell's size, mostly for the ions' polarisation beyond it. The motion and its forces are only those within the cell. By the forces that set off that motion, the phonons' mean energy is 16 meV, and so the Huang–Rhys factor is 16. That makes the band 0.15 eV wide at half its height in the cold, and 0.27 eV at 300 K. The two states' parabolas cross 0.19 eV up, which is the classical barrier to capture without light. Any error in HSE06's gap passes into these energies. Stiff modes rule the phonons' mean energy, so the Huang–Rhys factor is a lower bound. This isn't the light of a transition within Ru's own d or f shells, which wasn't calculated. In our tests of an earlier version of this method in GaN, emission peaks were 0.15 to 0.9 eV too low, or 4 to 26% of its gap.", "At a charge of −4 at least one starting structure didn't settle, or moved atoms too far out for this cell, and is left out. Where Ru has a partly filled d or f shell, its levels are less sure, since r²SCAN misplaces such a shell.", "With the Fermi level at the valence-band top, the formation energy is 9.38 eV at a charge of −3 and 12.43 eV at −4. By these runs those charges are never stable, and in a larger cell the defect may not keep them.", "The size correction reaches 2.4 eV in the first supercell, so the energy at a charge of +4 and +3 is less sure.", "The chemical potentials rest on energies at 0 K in r²SCAN+rVV10, by our DFT code, of the elements, the host and any competing phases, each relaxed within its symmetry and searched for lower magnetic states in small cells. Those phases were picked from lists of known and predicted crystals by earlier calculations and learned potentials' estimates, so one may have been missed. Unmeasured cells that seem to be only the host with a little of the guest weren't counted."], "on HSE06": ["Our DFT code then relaxed the perfect cell and 15 of the defect's structures in HSE06, on the same lattice but without dispersion forces. The perfect cell's atoms hardly moved. The valence-band top and the gap of 1.15 eV are HSE06's by our DFT code for the crystal's own cell, whose atoms were relaxed likewise, but on a k-mesh and with its symmetry kept. That hardly changed the gap.", "At each structure's end our DFT code searched for a lower electronic state, with the net spin free. The atoms were held in that search, so it can miss a state that is lower only once they have moved. For the states that count it found none more than 0.03 eV lower.", "At a charge of +2 the defect was also relaxed from the structure and spin that it has in DD-RSH-CAM, which gave no clearly lower state that it holds tightly.", "With r²SCAN+rVV10, VASP also relaxed the states that are stable or nearly so in a larger supercell, of 96 atoms whose images lie 14.5 Å apart, and corrected them likewise. That changed their energies by −0.22 eV at +3, −0.06 eV at +2, −0.03 eV at +1, −0.07 eV at 0 and −0.02 eV at −1. In that cell they and the perfect crystal were last relaxed with four k-points in place of one, which by itself changed their energies by up to 0.03 eV. HSE06 wasn't run in that cell, and its energies at those charges are given the same changes. Any other charge takes the change of the nearest one that was repeated.", "As the Fermi level rises through the gap, the defect's charge goes from +2 to +1, then 0. (+2/+1) lies 0.23 eV above the valence-band top and 0.91 eV below the conduction-band bottom. (+1/0) lies 0.75 eV above the valence-band top and 0.39 eV below the conduction-band bottom. No negative state was found to be stable in the gap (though the crossing (0/−1) lies only 0.46 eV inside the conduction band).", "Counting from the valence-band top, the study from r²SCAN+rVV10's energies, in the same gap, has (+2/+1) at 0.30 eV; (+1/0) at 0.68 eV.", "At a charge of +2, it has 4 P at 2.74 to 2.82 Å, 4 In at 2.83 to 2.86 Å and 2 As at 2.85 Å. At a charge of +1, with three unpaired electrons and 64% of the atoms' spin on one Ru, it has 3 P at 2.34 to 2.55 Å and 2 In at 2.72 to 2.84 Å. At a charge of 0, with two unpaired electrons and 68% of the atoms' spin on one Ru, it has 3 P at 2.42 Å and 3 In at 2.70 Å.", "The defect's own relaxation in HSE06 gained 0.06 eV at +4, 0.02 eV at +3, 0.01 eV at +2, 0.02 eV at +1, 0.02 eV at 0, 0.02 eV at −1, 0.02 eV at −2, 0.02 eV at −3 and 0.02 eV at −4.", "At a charge of 0 the defect can capture a hole from the valence-band top, which frees 0.75 eV. The atoms then move, by 4.0 amu^½ Å in mass-weighted distance, and give 0.28 eV to phonons, so the emission peaks at 0.47 eV. Of that relaxation, 0.06 eV is the correction for the cell's size, mostly for the ions' polarisation beyond it. The motion and its forces are only those within the cell. By the forces that set off that motion, the phonons' mean energy is 15 meV, and so the Huang–Rhys factor is 18. That makes the band 0.15 eV wide at half its height in the cold, and 0.29 eV at 300 K. The two states' parabolas cross 0.20 eV up, which is the classical barrier to capture without light. Any error in HSE06's gap passes into these energies. Stiff modes rule the phonons' mean energy, so the Huang–Rhys factor is a lower bound. This isn't the light of a transition within Ru's own d or f shells, which wasn't calculated. This hybrid's light, as it's calculated here, wasn't checked against measurement.", "At a charge of −4 at least one starting structure didn't settle, or moved atoms too far out for this cell, and is left out. Where Ru has a partly filled d or f shell, its levels are less sure, since its starting structures and spins come from semilocal functionals, and a hybrid too can misplace such a shell. That near the valence-band top, and at so high a charge, (+2/+1) may not lie in the gap at all, given the error of the correction for the cell's size."], "on DD-RSH-CAM": ["Our DFT code then relaxed the perfect cell and 14 of the defect's structures in DD-RSH-CAM, on the same lattice but without dispersion forces. The perfect cell's atoms hardly moved. The valence-band top and the gap of 1.18 eV are DD-RSH-CAM's by our DFT code for the crystal's own cell, whose atoms were relaxed likewise, but on a k-mesh and with its symmetry kept. That hardly changed the gap. DD-RSH-CAM's share of exact exchange falls from 100% at short range to 10% at long range, which is the inverse of the crystal's electronic permittivity, and is half way between at 0.4 Å.", "At each structure's end our DFT code searched for a lower electronic state, with the net spin free. The atoms were held in that search, so it can miss a state that is lower only once they have moved. At a charge of +2 the state that counts is that search's, with four unpaired electrons, and lies 0.46 eV below the state with two unpaired electrons from which the search began, which is part of its gain on relaxing.", "With r²SCAN+rVV10, VASP also relaxed the states that are stable or nearly so in a larger supercell, of 96 atoms whose images lie 14.5 Å apart, and corrected them likewise. That changed their energies by −0.22 eV at +3, −0.06 eV at +2, −0.03 eV at +1, −0.07 eV at 0 and −0.02 eV at −1. In that cell they and the perfect crystal were last relaxed with four k-points in place of one, which by itself changed their energies by up to 0.03 eV. DD-RSH-CAM wasn't run in that cell, and its energies at those charges are given the same changes. Any other charge takes the change of the nearest one that was repeated.", "As the Fermi level rises through the gap, the defect's charge goes from +2 to +1, then 0. (+2/+1) lies 0.22 eV above the valence-band top and 0.95 eV below the conduction-band bottom. (+1/0) lies 0.94 eV above the valence-band top and 0.23 eV below the conduction-band bottom. No negative state was found to be stable in the gap.", "Counting from the valence-band top, the study from r²SCAN+rVV10's energies, in HSE06's gap of 1.1 eV, has (+2/+1) at 0.30 eV; (+1/0) at 0.68 eV. That puts (+2/+1) 0.85 eV and (+1/0) 0.47 eV below HSE06's conduction-band bottom.", "At a charge of +2, with four unpaired electrons and 65% of the atoms' spin on one Ru, it has 3 P at 2.44 to 2.49 Å, 1 As at 2.93 Å and 3 In at 2.96 Å. At a charge of +1, with three unpaired electrons and 72% of the atoms' spin on one Ru, it has 3 P at 2.36 to 2.62 Å and 1 In at 2.72 Å. At a charge of 0, with two unpaired electrons and 79% of the atoms' spin on one Ru, it has 3 P at 2.46 Å and 3 In at 2.72 Å.", "The defect's own relaxation in DD-RSH-CAM gained 0.04 eV at +4, 0.01 eV at +3, 0.49 eV at +2, 0.05 eV at +1, 0.05 eV at 0, 0.02 eV at −1, 0.02 eV at −2, 0.03 eV at −3 and 0.02 eV at −4.", "At a charge of 0 the defect can capture a hole from the valence-band top, which frees 0.94 eV. The atoms then move, by 4.1 amu^½ Å in mass-weighted distance, and give 0.30 eV to phonons, so the emission peaks at 0.64 eV. Of that relaxation, 0.05 eV is the correction for the cell's size, mostly for the ions' polarisation beyond it. The motion and its forces are only those within the cell. By the forces that set off that motion, the phonons' mean energy is 16 meV, and so the Huang–Rhys factor is 19. That makes the band 0.16 eV wide at half its height in the cold, and 0.30 eV at 300 K. The two states' parabolas cross 0.34 eV up, which is the classical barrier to capture without light. Any error in DD-RSH-CAM's gap passes into these energies. Stiff modes rule the phonons' mean energy, so the Huang–Rhys factor is a lower bound. This isn't the light of a transition within Ru's own d or f shells, which wasn't calculated. This hybrid's light, as it's calculated here, wasn't checked against measurement.", "At a charge of −4 at least one starting structure didn't settle, or moved atoms too far out for this cell, and is left out. Where Ru has a partly filled d or f shell, its levels are less sure, since its starting structures and spins come from semilocal functionals, and a hybrid too can misplace such a shell. That near the valence-band top, and at so high a charge, (+2/+1) may not lie in the gap at all, given the error of the correction for the cell's size."]}, "run_times": ["HSE06 single point, with a search for lower states, in our DFT code, 2 runs (48 to 49 atoms): 433 to 1,320 s each on 8 vCPUs (Intel Xeon).", "HSE06 relaxation, with a search for lower states, in our DFT code, 16 runs (48 to 49 atoms): 218 to 3,320 s each on 8 vCPUs (AMD EPYC, Intel Xeon).", "HSE06 band edges of the host in our DFT code, 2 runs (8 atoms): 9 to 12 s each on 16 vCPUs (AMD EPYC, Intel Xeon).", "HSE06 relaxation of the host's own cell in our DFT code (8 atoms): 31 s on 8 vCPUs (Intel Xeon).", "DD-RSH-CAM single point, with a search for lower states, in our DFT code, 2 runs (48 to 49 atoms): 633 to 1,697 s each on 8 vCPUs (Intel Xeon).", "DD-RSH-CAM relaxation, with a search for lower states, in our DFT code, 16 runs (48 to 49 atoms): 273 to 7,625 s each on 8 vCPUs (AMD EPYC, Intel Xeon).", "DD-RSH-CAM band edges of the host in our DFT code, 2 runs (8 atoms): 8 to 16 s each on 16 vCPUs (AMD EPYC, Intel Xeon).", "DD-RSH-CAM relaxation of the host's own cell in our DFT code (8 atoms): 18 s on 8 vCPUs (AMD EPYC).", "HSE06 single point of a reference in our DFT code (2 atoms): 35 s on 8 vCPUs (AMD EPYC).", "r²SCAN+rVV10 single point, with a search for lower states, in our DFT code, 4 runs (48 to 49 atoms): 79 to 199 s each on 8 vCPUs (AMD EPYC, Intel Xeon).", "r²SCAN+rVV10 single point of a reference in our DFT code (2 atoms): 4 s on 8 vCPUs (AMD EPYC)."]}